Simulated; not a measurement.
{"formula": "PdIrSe4", "space_group": "P2/m", "property": "orbital make-up of the electronic states", "method": {"name": "r²SCAN+rVV10, with Löwdin's projections of the states", "program": "our DFT code", "known_error": "In our tests on 61 crystals, our DFT code and VASP agreed within 0.05 eV on a centre and 1 point on a share nine times in ten, but another choice of orbitals often changes a share by 10 to 60% of itself, and typically moves a centre by 0.1 eV, or by 0.3 for an early metal's d and 0.7 for a metal's p."}, "notes": ["Our DFT code projects the states on free atoms' orbitals, made orthogonal by Löwdin's method, and our own script averages over energy, so counts and shares are approximate.", "A shell's centre is the mean energy of the middle 80% of its filled states, over all its element's atoms, and its marks are the means around their 10% and 90% points. Its count includes its share of the bonds, so a formally empty shell has one too.", "Energies are from the Fermi level, and states are counted down to −12 eV, or −17 for Se 4p. A shell may have gaps between its marks, so its centre is a mean and needn't be a level. Weight in a distant band can pull a mark far out, and the centre too.", "Densities of states are of both spins, and are converged to about 5%, except beside narrow peaks and in dips. Those at the Fermi level are averaged over about 0.1 eV, so beside a steep edge they take in its tail.", "The rest of the states lies in shells that aren't named, such as most elements' outer s, or in no orbital, as between the atoms. Most metals' empty p shells aren't projected on, so their neighbours' counts and shares take in part of that weight.", "These states are calculated without spin–orbit coupling, which would split Ir 5d and Se 4p."], "values": {"filled_shells": {"Pd 4d": {"electrons_per_atom": 8.8, "centre_eV": -3.65, "lower_mark_eV": -5.5, "upper_mark_eV": -1.9}, "Ir 5d": {"electrons_per_atom": 7.6, "centre_eV": -2.86, "lower_mark_eV": -5.4, "upper_mark_eV": -0.8}, "Se 4p": {"electrons_per_atom": 4.2, "centre_eV": -3.54, "lower_mark_eV": -6.1, "upper_mark_eV": -0.8}}, "states_at_the_fermi_level_per_eV_per_atom": 0.28, "mean_states_per_eV_per_atom_in_ranges_from_the_fermi_level": {"−1.5 to 0 eV": 0.71, "−0.3 to 0 eV": 0.35, "0 to 0.3 eV": 0.29, "0 to 1.5 eV": 0.37}, "shares_at_the_fermi_level_percent": {"Se 4p": 61, "Ir 5d": 21, "Pd 4d": 11, "the rest": 6}, "states_at_the_fermi_level_per_eV_per_atom_of_its_element": {"Pd 4d": 0.19, "Ir 5d": 0.36, "Se 4p": 0.26}}, "structure": {"cell": {"a": 4.973, "b": 3.723, "c": 6.447, "beta": 92.32}, "sites": [["Pd", "1a", 0, 0, 0], ["Ir", "1f", 0, 0.5, 0.5], ["Se", "2m", 0.2661, 0, 0.3563], ["Se", "2n", 0.2516, 0.5, 0.8377]], "relaxed_in": "r²SCAN+rVV10", "starting_structure": "a calculated one from the Alexandria database"}, "ground_state": {"method": "r²SCAN+rVV10", "program": "our DFT code", "energy_above_hull_meV_per_atom": 15, "magnetic_order": "none"}, "notes_on_the_results": {"notes": ["Within 1.5 eV of the Fermi level the density of states, per eV and atom and averaged over about 0.1 eV, is highest (1.00) at the lower end of that range. Within 1.5 eV of the Fermi level it is lowest (0.19) at +0.60 eV."]}, "run_times": {"this_property": ["Our DFT code, r²SCAN+rVV10 single point with density of states (6 atoms, 420 k-points, 2,340-point k-mesh for the density of states): 25 s on 16 vCPUs (AMD EPYC)."]}}